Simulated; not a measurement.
{"material": "amorphous In₄₂Zn₃₅Ga₂₃ oxide", "nominal_atomic_percent": {"Ga": 9.89, "In": 18.06, "O": 56.99, "Zn": 15.05}, "how_its_cells_were_made": "The learned potential PET-MAD-S 1.6 cooled 6 melts of about 100 atoms (starting temperature 3200 to 3600 K) at 70 to 220 K/ps, with its pressure corrected to DFT's, to 45% of their starting temperature, and then to 300 K in a few ps. VASP, in r²SCAN+rVV10 without spin, then relaxed each glass's atoms and volume at 0 K. Springs kept the hot anions from pairing. So fast a quench leaves more disorder than a real glass has, and the composition may really crystallise or unmix.", "cell": "Number 3 of 6. One cell's values scatter about the glass's.", "atoms_in_the_cell": {"Ga": 10, "In": 18, "O": 57, "Zn": 15}, "structure": {"method": "A learned potential's quench, last relaxed in r²SCAN+rVV10 by our DFT code.", "cubic_cell_side_angstrom": 10.738, "positions_angstrom": {"Ga": [[9.61, 8.49, 0.84], [2.12, 9.49, 4.66], [5.49, 2.89, 3.83], [3.96, 4.72, 5.94], [0.11, 6.23, 9.63], [9.38, 2.38, 1.59], [6.61, 10.09, 0.1], [4.43, 7.72, 6.63], [3.68, 7.53, 3.33], [1.55, 6.62, 5.18]], "In": [[3.37, 8.41, 10.43], [6.16, 0.89, 7.96], [5.74, 4.16, 8.48], [8.89, 3.35, 9.1], [7.79, 2.41, 5.63], [10.65, 1.11, 7.04], [0.78, 0.49, 10.03], [6.74, 5.92, 4.65], [7.71, 9.19, 6.2], [7.38, 0.02, 2.93], [6.41, 7.73, 2.04], [9.62, 7.54, 4.04], [8.56, 5.27, 1.15], [8.82, 6.18, 7.37], [2.59, 1.82, 4.96], [6.64, 7.03, 9.59], [1.57, 6.5, 1.59], [4.54, 5.09, 0.63]], "O": [[7.12, 1.97, 3.6], [9.47, 3.97, 2.54], [5.0, 3.21, 10.22], [3.01, 9.23, 3.03], [1.46, 7.27, 10.42], [5.55, 8.59, 10.64], [8.68, 9.5, 4.27], [5.21, 6.05, 6.36], [10.65, 7.79, 2.2], [2.67, 10.29, 10.58], [9.65, 4.24, 7.28], [3.8, 3.72, 4.45], [6.85, 0.51, 6.04], [2.26, 6.28, 3.49], [1.4, 2.91, 3.56], [5.89, 0.63, 1.18], [3.17, 1.56, 1.77], [2.44, 4.61, 1.06], [4.25, 0.75, 8.57], [9.25, 0.73, 2.36], [3.4, 8.11, 8.18], [10.01, 1.63, 8.91], [10.62, 5.79, 4.85], [8.03, 6.55, 2.95], [6.49, 3.97, 5.13], [7.35, 10.72, 9.35], [8.05, 3.06, 0.4], [4.69, 5.92, 9.34], [4.31, 3.44, 7.21], [7.8, 8.04, 8.2], [7.21, 2.69, 7.81], [5.75, 9.5, 3.25], [0.31, 1.99, 0.85], [9.73, 1.84, 5.34], [10.14, 9.69, 10.35], [3.12, 10.56, 5.87], [3.21, 7.84, 5.26], [1.58, 2.46, 6.69], [1.48, 4.95, 8.95], [4.51, 1.26, 4.15], [10.15, 4.62, 10.43], [5.63, 9.03, 6.4], [8.14, 7.1, 5.64], [9.17, 6.96, 10.63], [5.28, 6.69, 3.45], [2.11, 2.14, 9.68], [5.21, 3.7, 2.16], [7.51, 5.24, 8.78], [1.15, 0.26, 4.05], [10.62, 7.04, 7.96], [9.45, 9.98, 7.06], [3.72, 7.09, 1.33], [2.33, 5.51, 6.46], [6.55, 6.01, 0.72], [0.68, 8.35, 5.29], [7.84, 9.16, 1.26], [1.16, 10.36, 7.98]], "Zn": [[4.22, 0.04, 2.47], [3.07, 10.13, 7.82], [10.74, 4.1, 3.97], [3.68, 1.37, 10.61], [1.22, 3.62, 10.54], [3.02, 2.36, 8.07], [9.96, 0.29, 4.14], [3.02, 3.48, 2.54], [0.3, 8.77, 7.27], [5.09, 10.43, 5.14], [1.31, 1.28, 2.33], [2.86, 6.15, 8.53], [0.84, 4.28, 7.2], [6.22, 2.56, 0.88], [8.9, 9.62, 8.9]]}}, "density": {"method": "The volume that VASP's r²SCAN+rVV10 gave after the learned potential's quench.", "known_error": "It was 4% from the measured density (root mean square) in 45 oxide glasses and dense films.", "g_per_cm3": 6.25}, "thermal_conductivity": {"method": "Calculated by the harmonic theory of Allen and Feldman, in r²SCAN+rVV10 without spin, by our plane-wave PAW DFT code. That relaxed the cell's atoms again at its volume, to 0.003 eV/Å, and found its force constants by perturbation theory, at 500 eV and Γ. They were interpolated to 4×4×4 wavevectors, with the long-ranged forces of the Born charges. A mode's diffusivity sums its couplings to the others by the heat flux, and we gave that sum's delta function a Gaussian's standard deviation of 0.98 meV, which is four spacings of the lower half of the modes. The modes have Bose–Einstein statistics, and the structure is frozen at every temperature. Anharmonicity, the long free paths of sound waves, any electrons' heat and a film's interfaces are left out.", "known_error": "It usually reads low, and it failed its check on films. For about 55 bulk oxide glasses at room temperature, it gave a median 0.8 of the measured value, and 0.65 to 1.1 for eight in ten. About a quarter of those were measured as diffusivities, which we multiplied by our own heat capacities. For 19 oxide and nitride films the median was 0.8 too, but that range was 0.5 to 1.6, and it predicted the changes between one laboratory's films no better than assuming none. In–Zn and In–Ga–Zn oxides read 0.45 to 0.75, and no oxide of Hf or Zr could be checked. Other temperatures are nearly unchecked, and the cold values can be much lower still, as Si₃N₄'s was at 100 K.", "at_300_k_w_per_m_k": 0.772, "along_x_y_and_z_at_300_k_w_per_m_k": [0.803, 0.788, 0.724], "by_temperature_w_per_m_k": {"100 K": 0.444, "150 K": 0.577, "200 K": 0.668, "250 K": 0.729, "300 K": 0.772, "400 K": 0.822, "500 K": 0.849, "600 K": 0.865}}, "dielectric_response": {"method": "Perturbation theory in r²SCAN+rVV10 by our DFT code, on a shifted 2×2×2 mesh, with the ions' part from the harmonic modes at Γ. One soft mode can dominate that part in a cell.", "known_error": "These weren't themselves checked against measurements. In 356 oxide cells both constants were a median 2% above those of a method in VASP, whose static constant erred by about 25% against measured oxides. That one was 1.6 to 1.8 times too high for five of nine films with much La or Zr, and only 0.4 to 0.6 of the four highest measured constants, those of Nb₂O₅, SrTa₂O₆, LaLuO₃ and a bismuth borate.", "electronic_dielectric_constant": 4.33, "static_dielectric_constant": 14.1, "mean_born_charges_e": {"Ga": 2.92, "In": 3.24, "O": -2.1, "Zn": 2.16}}, "notes_on_the_results": {"remarks": ["1 of the 6 melts showed Bragg peaks at first, and ended amorphous only when cooled again, faster."]}, "run_times": ["r²SCAN+rVV10 relaxation, perturbation theory with a field and Allen–Feldman sums in our DFT code (100 atoms): 758 s on 16 vCPUs (AMD EPYC)."]}